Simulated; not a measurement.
{"formula": "C31H16BF13N2", "space_group": "P1", "property": "electric field gradients and quadrupole couplings", "method": {"name": "r²SCAN+rVV10", "program": "dft", "known_error": "In our tests on 74 crystals, 83 quadrupole couplings of various elements lay typically 10% from the measured ones, and within 25% four times in five, though small ones can be far off."}, "notes": ["The gradients are for atoms at rest. Vzz is the tensor's principal value of largest size. A coupling is the size of eQVzz/h, for the isotope's tabulated quadrupole moment Q (Stone, IAEA, INDC(NDS)-0833, 2021). A site's number counts its element's sites in the structure's order.", "Our tests had no ²H, and no ¹⁴N in a molecule. Where water or a CH₃, NH₃ or NH₄ group turns, a measured coupling is an average, and can be far smaller."], "caution": "Some of these results are doubtful; see the notes after them.", "values": {"sites": {"C1": {"Vzz_1e21_V_per_m2": -2.63, "asymmetry": 0.76}, "C2": {"Vzz_1e21_V_per_m2": -1.77, "asymmetry": 0.42}, "C3": {"Vzz_1e21_V_per_m2": -1.98, "asymmetry": 0.75}, "C4": {"Vzz_1e21_V_per_m2": 2.53, "asymmetry": 0.54}, "C5": {"Vzz_1e21_V_per_m2": 3.0, "asymmetry": 0.13}, "C6": {"Vzz_1e21_V_per_m2": 2.52, "asymmetry": 0.57}, "C7": {"Vzz_1e21_V_per_m2": -1.98, "asymmetry": 0.65}, "C8": {"Vzz_1e21_V_per_m2": -4.21, "asymmetry": 0.05}, "C9": {"Vzz_1e21_V_per_m2": -4.27, "asymmetry": 0.06}, "C10": {"Vzz_1e21_V_per_m2": 3.13, "asymmetry": 0.15}, "C11": {"Vzz_1e21_V_per_m2": -1.7, "asymmetry": 0.5}, "C12": {"Vzz_1e21_V_per_m2": 3.02, "asymmetry": 0.18}, "C13": {"Vzz_1e21_V_per_m2": 0.93, "asymmetry": 0.1}, "C14": {"Vzz_1e21_V_per_m2": 2.66, "asymmetry": 0.38}, "C15": {"Vzz_1e21_V_per_m2": -2.55, "asymmetry": 0.8}, "C16": {"Vzz_1e21_V_per_m2": 1.62, "asymmetry": 0.27}, "C17": {"Vzz_1e21_V_per_m2": 0.9, "asymmetry": 0.33}, "C18": {"Vzz_1e21_V_per_m2": 3.08, "asymmetry": 0.16}, "C19": {"Vzz_1e21_V_per_m2": 2.42, "asymmetry": 0.55}, "C20": {"Vzz_1e21_V_per_m2": 3.82, "asymmetry": 0.63}, "C21": {"Vzz_1e21_V_per_m2": 4.07, "asymmetry": 0.42}, "C22": {"Vzz_1e21_V_per_m2": 1.89, "asymmetry": 0.4}, "C23": {"Vzz_1e21_V_per_m2": 2.68, "asymmetry": 0.46}, "C24": {"Vzz_1e21_V_per_m2": 4.28, "asymmetry": 0.38}, "C25": {"Vzz_1e21_V_per_m2": 2.97, "asymmetry": 0.15}, "C26": {"Vzz_1e21_V_per_m2": 3.94, "asymmetry": 0.65}, "C27": {"Vzz_1e21_V_per_m2": 2.96, "asymmetry": 0.14}, "C28": {"Vzz_1e21_V_per_m2": 3.83, "asymmetry": 0.7}, "C29": {"Vzz_1e21_V_per_m2": 3.24, "asymmetry": 0.18}, "C30": {"Vzz_1e21_V_per_m2": 0.63, "asymmetry": 0.79}, "C31": {"Vzz_1e21_V_per_m2": 2.86, "asymmetry": 0.19}, "H1": {"Vzz_1e21_V_per_m2": 2.84, "asymmetry": 0.06, "isotope": "2H", "quadrupole_coupling_size_MHz": 0.197, "highest_NQR_line_MHz": 0.151}, "H2": {"Vzz_1e21_V_per_m2": 2.78, "asymmetry": 0.02, "isotope": "2H", "quadrupole_coupling_size_MHz": 0.192, "highest_NQR_line_MHz": 0.145}, "H3": {"Vzz_1e21_V_per_m2": 2.79, "asymmetry": 0.02, "isotope": "2H", "quadrupole_coupling_size_MHz": 0.193, "highest_NQR_line_MHz": 0.146}, "H4": {"Vzz_1e21_V_per_m2": 2.81, "asymmetry": 0.07, "isotope": "2H", "quadrupole_coupling_size_MHz": 0.194, "highest_NQR_line_MHz": 0.149}, "H5": {"Vzz_1e21_V_per_m2": 2.88, "asymmetry": 0.07, "isotope": "2H", "quadrupole_coupling_size_MHz": 0.199, "highest_NQR_line_MHz": 0.153}, "H6": {"Vzz_1e21_V_per_m2": 2.8, "asymmetry": 0.03, "isotope": "2H", "quadrupole_coupling_size_MHz": 0.193, "highest_NQR_line_MHz": 0.147}, "H7": {"Vzz_1e21_V_per_m2": 2.78, "asymmetry": 0.04, "isotope": "2H", "quadrupole_coupling_size_MHz": 0.192, "highest_NQR_line_MHz": 0.146}, "H8": {"Vzz_1e21_V_per_m2": 2.91, "asymmetry": 0.07, "isotope": "2H", "quadrupole_coupling_size_MHz": 0.201, "highest_NQR_line_MHz": 0.154}, "H9": {"Vzz_1e21_V_per_m2": 2.84, "asymmetry": 0.03, "isotope": "2H", "quadrupole_coupling_size_MHz": 0.196, "highest_NQR_line_MHz": 0.148}, "H10": {"Vzz_1e21_V_per_m2": 2.77, "asymmetry": 0.02, "isotope": "2H", "quadrupole_coupling_size_MHz": 0.191, "highest_NQR_line_MHz": 0.144}, "H11": {"Vzz_1e21_V_per_m2": 2.92, "asymmetry": 0.08, "isotope": "2H", "quadrupole_coupling_size_MHz": 0.202, "highest_NQR_line_MHz": 0.155}, "H12": {"Vzz_1e21_V_per_m2": 2.94, "asymmetry": 0.07, "isotope": "2H", "quadrupole_coupling_size_MHz": 0.203, "highest_NQR_line_MHz": 0.156}, "H13": {"Vzz_1e21_V_per_m2": 2.77, "asymmetry": 0.07, "isotope": "2H", "quadrupole_coupling_size_MHz": 0.191, "highest_NQR_line_MHz": 0.147}, "H14": {"Vzz_1e21_V_per_m2": 2.85, "asymmetry": 0.06, "isotope": "2H", "quadrupole_coupling_size_MHz": 0.197, "highest_NQR_line_MHz": 0.151}, "H15": {"Vzz_1e21_V_per_m2": 2.91, "asymmetry": 0.07, "isotope": "2H", "quadrupole_coupling_size_MHz": 0.201, "highest_NQR_line_MHz": 0.154}, "H16": {"Vzz_1e21_V_per_m2": 2.88, "asymmetry": 0.06, "isotope": "2H", "quadrupole_coupling_size_MHz": 0.199, "highest_NQR_line_MHz": 0.152}, "B": {"Vzz_1e21_V_per_m2": -0.171, "asymmetry": 0.82, "Vzz_axis": "at 86° to its shortest bond (to F)", "isotope": "11B", "quadrupole_coupling_size_MHz": 0.168, "highest_NQR_line_MHz": 0.093}, "N1": {"Vzz_1e21_V_per_m2": 4.32, "asymmetry": 0.59, "isotope": "14N", "quadrupole_coupling_size_MHz": 2.13, "highest_NQR_line_MHz": 1.92}, "N2": {"Vzz_1e21_V_per_m2": 4.39, "asymmetry": 0.67, "isotope": "14N", "quadrupole_coupling_size_MHz": 2.17, "highest_NQR_line_MHz": 1.99}, "F1": {"Vzz_1e21_V_per_m2": 27.3, "asymmetry": 0.05}, "F2": {"Vzz_1e21_V_per_m2": 27.1, "asymmetry": 0.05}, "F3": {"Vzz_1e21_V_per_m2": 27.2, "asymmetry": 0.07}, "F4": {"Vzz_1e21_V_per_m2": 27.3, "asymmetry": 0.06}, "F5": {"Vzz_1e21_V_per_m2": 27.4, "asymmetry": 0.06}, "F6": {"Vzz_1e21_V_per_m2": 15.2, "asymmetry": 0.03}, "F7": {"Vzz_1e21_V_per_m2": 27.1, "asymmetry": 0.05}, "F8": {"Vzz_1e21_V_per_m2": 14.8, "asymmetry": 0.02}, "F9": {"Vzz_1e21_V_per_m2": 29.1, "asymmetry": 0.15}, "F10": {"Vzz_1e21_V_per_m2": 29.3, "asymmetry": 0.12}, "F11": {"Vzz_1e21_V_per_m2": 29.1, "asymmetry": 0.11}, "F12": {"Vzz_1e21_V_per_m2": 28.6, "asymmetry": 0.17}, "F13": {"Vzz_1e21_V_per_m2": 28.7, "asymmetry": 0.16}}}, "structure": {"cell": {"a": 7.189, "b": 9.824, "c": 9.965, "alpha": 92.05, "beta": 100.52, "gamma": 109.82}, "sites": [["C", "1a", 0, 0, 0], ["C", "1a", 0.0101, 0.9021, 0.7983], ["C", "1a", 0.0367, 0.5251, 1.0026], ["C", "1a", 0.0635, 0.0871, 0.1326], ["C", "1a", 0.0894, 0.4132, 0.9502], ["C", "1a", 0.0977, 0.8889, 0.6868], ["C", "1a", 0.1787, 0.2625, 0.3807], ["C", "1a", 0.1985, 0.6495, 0.0929], ["C", "1a", 0.237, 0.3541, 0.515], ["C", "1a", 0.2496, 0.1091, 0.2195], ["C", "1a", 0.2936, 0.9793, 0.6813], ["C", "1a", 0.3065, 0.1959, 0.3431], ["C", "1a", 0.3703, 0.8763, 0.4583], ["C", "1a", 0.4186, 0.9759, 0.586], ["C", "1a", 0.5864, 0.1603, 0.755], ["C", "1a", 0.6011, 0.0882, 0.635], ["C", "1a", 0.6284, 0.7297, 0.7247], ["C", "1a", 0.692, 0.4043, 0.8867], ["C", "1a", 0.7405, 0.2881, 0.8374], ["C", "1a", 0.7451, 0.5658, 0.3512], ["C", "1a", 0.7844, 0.7124, 0.336], ["C", "1a", 0.8025, 0.9056, 0.9408], ["C", "1a", 0.806, 0.841, 0.8162], ["C", "1a", 0.8207, 0.5253, 0.4756], ["C", "1a", 0.8389, 0.5221, 0.9695], ["C", "1a", 0.8973, 0.8156, 0.4457], ["C", "1a", 0.9424, 0.2962, 0.8669], ["C", "1a", 0.937, 0.6307, 0.5825], ["C", "1a", 0.9334, 0.1516, 0.1734], ["C", "1a", 0.9775, 0.7779, 0.5706], ["C", "1a", 0.9916, 0.2401, 0.2959], ["H", "1a", 0.2435, 0.4154, 0.9765], ["H", "1a", 0.2584, 0.8953, 0.3787], ["H", "1a", 0.3105, 0.7617, 0.4753], ["H", "1a", 0.3498, 0.0581, 0.1901], ["H", "1a", 0.4499, 0.2116, 0.4103], ["H", "1a", 0.5063, 0.8945, 0.4167], ["H", "1a", 0.4905, 0.7234, 0.7595], ["H", "1a", 0.5385, 0.4019, 0.8595], ["H", "1a", 0.6111, 0.7537, 0.6181], ["H", "1a", 0.641, 0.622, 0.7259], ["H", "1a", 0.6726, 0.8866, 0.9869], ["H", "1a", 0.7308, 0.1198, 0.5873], ["H", "1a", 0.7887, 0.1351, 0.1072], ["H", "1a", 0.8, 0.6115, 1.0072], ["H", "1a", 0.8915, 0.2914, 0.3251], ["H", "1a", 0.9826, 0.2081, 0.8276], ["B", "1a", 0.3492, 0.0942, 0.9286], ["N", "1a", 0.1241, 0.9981, 0.9133], ["N", "1a", 0.4011, 0.0938, 0.7834], ["F", "1a", 0.12, 0.292, 0.6039], ["F", "1a", 0.1304, 0.7533, 0.1328], ["F", "1a", 0.2192, 0.4861, 0.5008], ["F", "1a", 0.282, 0.6064, 0.2093], ["F", "1a", 0.3514, 0.7146, 0.0296], ["F", "1a", 0.3783, 0.2323, 0.985], ["F", "1a", 0.4295, 0.3795, 0.5787], ["F", "1a", 0.4728, 0.0338, 0.0124], ["F", "1a", 0.6374, 0.4655, 0.2475], ["F", "1a", 0.7149, 0.7529, 0.2171], ["F", "1a", 0.7837, 0.3853, 0.4921], ["F", "1a", 0.9276, 0.9551, 0.4297], ["F", "1a", 1.0117, 0.588, 0.6989]], "relaxed_in": "r²SCAN+rVV10", "starting_structure": "a measured one from the Crystallography Open Database"}, "ground_state": {"method": "r²SCAN+rVV10", "program": "dft", "energy_above_hull_meV_per_atom": 312, "magnetic_order": "none"}, "notes_on_the_results": {"notes": ["By Löwdin's projections, B's p orbital along the axis of Vzz holds 0.64 electrons, and the two across it 0.53 each on average. These counts move charge from anions to cations, so they compare only between sites with like neighbours, and to about 0.03 electron. In our tests an imbalance of under 0.2 electron followed the gradient poorly.", "Where the asymmetry is near 1, Vzz's sign and axis say little.", "The remaining notes are on the crystal's structure and ground state.", "In our tests on crystals of molecules, so narrow a gap in r²SCAN+rVV10 was typically 25 to 40% narrower than HSE06's, which may itself be too narrow."]}, "run_times": {"this_property": ["r²SCAN+rVV10 single point with electric field gradients (63 atoms, 72 k-points): 60 s on 16 vCPUs (Intel Xeon).", "r²SCAN+rVV10 single point (63 atoms, 72 k-points): 2.8 min on 16 vCPUs (Intel Xeon).", "Together these used 61 vCPU-minutes."]}}